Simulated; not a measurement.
{"formula": "Ca6Bi3O", "space_group": "Cmc2_1", "property": "Bader charges", "method": {"name": "r²SCAN+rVV10, with Bader's analysis of the density", "program": "our DFT code", "known_error": "In our tests on over 100 crystals, our DFT code's and VASP's mean charges of an element differed by 0.01 e in the median, and by about 0.3 e at most, in perchlorates, where our DFT code's match a calculation with all the electrons."}, "notes": ["Sites are numbered by element in the order of the structure's list, and are given only where an element's atoms differ by 0.05 e or more.", "A Bader charge is not an oxidation state: in a salt it's usually smaller, and in an alloy it also counts how the atoms share the space.", "Our own script averages the atoms' charges, and gives any maximum of the density on a bond between two like atoms of a non-metal or metalloid to those atoms.", "Electrons between the atoms, as in an electride, count as an atom's unless the density has a maximum there.", "The values leave out spin–orbit coupling."], "caution": "The crystal's structure or ground state is in some doubt; see the notes after the results.", "values": {"mean_charges_e": {"Ca": 1.38, "Bi": -2.24, "O": -1.59}, "charges_of_unlike_sites_e": {"Ca1": 1.42, "Ca2": 1.39, "Ca3": 1.4, "Ca4": 1.34, "Bi1": -2.32, "Bi2": -2.2}, "mean_basin_volumes_Å3": {"Ca": 17.5, "Bi": 67.4, "O": 22.8}}, "structure": {"cell": {"a": 12.204, "b": 14.95, "c": 7.232}, "sites": [["Ca", "4a", 0, 0.0524, 0], ["Ca", "4a", 0, 0.2179, 0.4236], ["Ca", "8b", 0.1427, 0.2579, 0.9844], ["Ca", "8b", 0.1555, 0.4807, 0.4339], ["Bi", "4a", 0, 0.3813, 0.7172], ["Bi", "8b", 0.1782, 0.1064, 0.6616], ["O", "4a", 0, 0.1895, 0.1203]], "relaxed_in": "r²SCAN+rVV10", "starting_structure": "a calculated one from the Alexandria database"}, "ground_state": {"method": "r²SCAN+rVV10", "program": "our DFT code", "energy_above_hull_meV_per_atom": 160, "magnetic_order": "ferromagnetic", "kind_of_order_is_decided_in_this_method": false}, "notes_on_the_results": {"notes": ["The remaining notes are on the crystal's structure and ground state.", "The magnetic order is undecided, since a rougher run with opposed spins, which are slight within the atomic spheres, ended near or below parallel spins and wasn't followed up. DFT often gives a metal weak moments that the real one lacks, so this one's may not be real."]}, "run_times": {"this_property": ["Our DFT code, r²SCAN+rVV10 single point with Bader charges (20 atoms, 128 k-points, spin-polarised): 2.6 min on 16 vCPUs (AMD EPYC)."]}}